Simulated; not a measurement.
{"formula": "SrRhIrSn2", "space_group": "P4/nmm", "property": "orbital make-up of the electronic states", "method": {"name": "r²SCAN, with Löwdin's projections of the states", "program": "our DFT code", "known_error": "In our tests on 61 crystals, our DFT code and VASP agreed within 0.05 eV on a centre and 1 point on a share nine times in ten, but another choice of orbitals often changes a share by 10 to 60% of itself, and typically moves a centre by 0.1 eV, or by 0.3 for an early metal's d and 0.7 for a metal's p."}, "notes": ["Our DFT code projects the states on free atoms' orbitals, made orthogonal by Löwdin's method, and our own script averages over energy, so counts and shares are approximate.", "A shell's centre is the mean energy of the middle 80% of its filled states, over all its element's atoms, and its marks are the means around their 10% and 90% points. Its count includes its share of the bonds, so a formally empty shell has one too.", "Energies are from the Fermi level, and states are counted down to −12 eV, or −17 for Sn 5s and Sn 5p. A shell may have gaps between its marks, so its centre is a mean and needn't be a level. Weight in a distant band can pull a mark far out, and the centre too.", "Densities of states are of both spins, and are converged to about 5%, except beside narrow peaks and in dips. Those at the Fermi level are averaged over about 0.1 eV, so beside a steep edge they take in its tail.", "The rest of the states lies in shells that aren't named, such as most elements' outer s, or in no orbital, as between the atoms. Most metals' empty p shells aren't projected on, so their neighbours' counts and shares take in part of that weight.", "The empty d shell of Sr is projected on for the shares, and not for the counts.", "The d shell of Sr is wide enough to take in part of the neighbours' states, so its weight at the Fermi level can be too high.", "These states are calculated without spin–orbit coupling, which would split Ir 5d and Sn 5p."], "values": {"filled_shells": {"Rh 4d": {"electrons_per_atom": 8.6, "centre_eV": -2.35, "lower_mark_eV": -4.0, "upper_mark_eV": -1.1}, "Ir 5d": {"electrons_per_atom": 8.3, "centre_eV": -2.57, "lower_mark_eV": -4.4, "upper_mark_eV": -1.3}, "Sn 5s": {"electrons_per_atom": 1.4, "centre_eV": -7.92, "lower_mark_eV": -9.6, "upper_mark_eV": -3.1}, "Sn 5p": {"electrons_per_atom": 2.8, "centre_eV": -3.28, "lower_mark_eV": -5.8, "upper_mark_eV": -0.7}}, "states_at_the_fermi_level_per_eV_per_atom": 0.47, "mean_states_per_eV_per_atom_in_ranges_from_the_fermi_level": {"−1.5 to 0 eV": 0.56, "−0.3 to 0 eV": 0.47, "0 to 0.3 eV": 0.52, "0 to 1.5 eV": 0.49}, "shares_at_the_fermi_level_percent": {"Sn 5p": 35, "Rh 4d": 26, "Sr 4d": 16, "Ir 5d": 12, "Sn 5s": 4, "the rest": 7}, "states_at_the_fermi_level_per_eV_per_atom_of_its_element": {"Sr 4d": 0.37, "Rh 4d": 0.62, "Ir 5d": 0.28, "Sn 5s": 0.046, "Sn 5p": 0.41}}, "structure": {"origin_choice": 2, "cell": {"a": 4.502, "c": 10.92}, "sites": [["Sr", "2c", 0.25, 0.25, 0.2428], ["Rh", "2c", 0.25, 0.25, 0.6291], ["Ir", "2a", 0.75, 0.25, 0], ["Sn", "2b", 0.75, 0.25, 0.5], ["Sn", "2c", 0.25, 0.25, 0.8719]], "relaxed_in": "r²SCAN", "starting_structure": "a calculated one from the Open Quantum Materials Database"}, "ground_state": {"method": "r²SCAN", "program": "our DFT code", "energy_above_hull_meV_per_atom": 30, "magnetic_order": "none"}, "notes_on_the_results": {"notes": ["Within 1.5 eV of the Fermi level the density of states, per eV and atom and averaged over about 0.1 eV, is highest (1.18) at the lower end of that range. Within 1.5 eV of the Fermi level it is lowest (0.40) at the upper end of that range.", "The remaining notes are on the crystal's structure and ground state.", "The crystal lies 30 meV per atom above another structure of this formula, one from OQMD in space group P4/nmm too but with its atoms arranged differently."]}, "run_times": {"this_property": ["Our DFT code, r²SCAN single point with density of states, 2 runs (10 atoms, 256 k-points, 1,350-point k-mesh for the density of states): 37 to 43 s each on 16 vCPUs (Intel Xeon).", "Of these, the runs added for the analysis of the shells (methods run: r²SCAN) used 9.9 vCPU-minutes.", "Of these, the runs added for the analysis of the Fermi level (methods run: r²SCAN) used 11 vCPU-minutes.", "A calculation may also rest on runs that weren't added for it."]}}